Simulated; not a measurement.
{"formula": "Ca4Ag3Bi", "space_group": "R-3m", "property": "surface energy and work function", "of": {"face": "(0 0 0 1)", "terminations": ["Ag, with Ca at 0.79 Å beneath it as cut", "Ca, with Bi at 1.26 Å beneath it as cut"]}, "method": {"name": "r²SCAN on a slab", "program": "dft", "known_error": "In our r²SCAN tests, work functions were 0.2 eV too low on average and up to 0.7 (37 faces of 16 crystals), and five elements' mean surface energies within 21% of measurement; compounds' are untested."}, "notes": ["The surface stress is rough: in our test on one face of a metal, it went from 0.8 to 1.9 N/m with the mesh and the thickness.", "The cut breaks 17.0 Ca–Ag (3.30 to 3.31 Å), 12.8 Ca–Ca (3.71 Å) and 4.3 Ca–Bi (3.44 Å) bonds per nm², besides 4.3 Ca–Ag (3.91 Å) contacts, for the two new faces together.", "The slab's two sides differ, so its energy and stress are their means, and any pair of numbers is in the order of the terminations.", "The slab is bare and stoichiometric. A learned potential (PET-OMat) chose its cut and starting positions, from which r²SCAN relaxed it, with its middle held. A reconstruction may have been missed, and no other thickness was tried.", "The values leave out spin–orbit coupling."], "structure": {"cell": {"a": 5.207, "c": 27.351}, "sites": [["Ca", "6c", 0, 0, 0.1205], ["Ca", "6c", 0, 0, 0.3742], ["Ag", "3a", 0, 0, 0], ["Ag", "6c", 0, 0, 0.2634], ["Bi", "3b", 0, 0, 0.5]], "relaxed_in": "r²SCAN", "starting_structure": "a calculated one from the Alexandria database", "slab": {"atoms": 16, "thickness_A": 18.2, "surface_cell": {"a": 5.21, "b": 5.21, "gamma": 120.0}}}, "values": {"mean_surface_energy_J_per_m2": 0.6, "work_function_eV": [3.26, 2.12], "mean_tensile_surface_stress_averaged_over_directions_N_per_m": 0.3, "outer_atoms_move_out_from_slab_middle_A": [{"Ag": -0.21}, {"Ca": -0.32}]}, "ground_state": {"method": "r²SCAN", "program": "dft", "energy_above_hull_meV_per_atom": 65, "magnetic_order": "none"}, "notes_on_the_results": {"notes": ["Another cut of this face gives 0.66 J/m², as the mean of its two sides."]}, "run_times": {"this_property": ["The learned potential PET-OMat, first guess at the structure, which DFT may not use (8 atoms): 8 s on 4 vCPUs (AMD EPYC).", "The learned potential PET-OMat, screening and relaxations of candidate slabs, 3 runs (at most 112 atoms): from 32 s (1 face) to 2.5 min (14 faces) on 16 vCPUs (AMD EPYC), summing to 3.6 min.", "r²SCAN relaxation in a fixed cell, 6 runs (cell with vacuum): from 10 s (16 atoms, 49 k-points, 5 steps) to 2.0 min (48 atoms, 16 k-points, 11 steps) on 16 vCPUs (AMD EPYC), summing to 4.9 min.", "r²SCAN single point, 11 runs: from 10 s (16 atoms, 121 k-points, cell with vacuum) to 67 s (48 atoms, 36 k-points, cell with vacuum) on 16 vCPUs (AMD EPYC), summing to 6.6 min.", "Together these used 4.0 vCPU-hours.", "These runs were for 6 cuts of its faces together."]}}